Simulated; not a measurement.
{"formula": "Cs2Sr2BiSb", "space_group": "P4mm", "property": "effective masses", "method": {"name": "r²SCAN+rVV10 without spin–orbit coupling or phonons, as the bare bands' conductivity masses, averaged over each edge's carriers at 300 K", "program": "The DFT code and BoltzTraP2 26.3.1", "known_error": "Without spin–orbit coupling, masses in compounds of Tl, Pb, Bi, Po or At can be far off, and in our tests on two lead chalcogenides were about four times the measured ones or more."}, "notes": ["A carrier's mass is the harmonic mean over directions.", "The distance to the next band is the least at one k-point, among the states within 0.1 eV of the edge.", "Spin–orbit coupling on its heavy atoms can change the masses markedly.", "The remaining notes are on the crystal's structure and ground state.", "Without spin–orbit coupling, the gap in r²SCAN+rVV10 of a compound of Pb, Bi or Po can be far wider than the real one, as it is in PbTe and Bi₂Te₃.", "With spin–orbit coupling a gap in r²SCAN+rVV10 is usually too narrow, so it needn't be nearer the real one than the gap without."], "caution": "Some of these results are doubtful; see the notes after them.", "values": {"electron_mass_mₑ": 0.23, "electron_masses_by_direction_mₑ": {"in the ab plane": 0.21, "along c": 0.26}, "electron_density_of_states_mass_mₑ": 0.22, "effective_density_of_conduction_states_at_300_K_per_cm3": 2.6e+18, "conduction_bottom_at": "Γ", "distance_to_the_next_conduction_band_eV": 0.38, "hole_mass_mₑ": 1.5, "hole_masses_by_direction_mₑ": {"in the ab plane": 2.4, "along c": 0.82}, "hole_density_of_states_mass_mₑ": 1.7, "effective_density_of_valence_states_at_300_K_per_cm3": 5.6e+19, "valence_top_at": "M", "distance_to_the_next_valence_band_eV": 0.0}, "structure": {"cell": {"a": 5.705, "c": 8.874}, "sites": [["Cs", "1a", 0, 0, 0], ["Cs", "1b", 0.5, 0.5, 0.2612], ["Sr", "2c", 0.5, 0, 0.6353], ["Bi", "1a", 0, 0, 0.4329], ["Sb", "1b", 0.5, 0.5, 0.8273]], "relaxed_in": "r²SCAN+rVV10", "starting_structure": "a calculated one from the Open Quantum Materials Database"}, "ground_state": {"method": "r²SCAN+rVV10", "program": "dft", "energy_above_hull_meV_per_atom": 0, "magnetic_order": "none"}, "notes_on_the_results": {"notes": ["With spin–orbit coupling the valence top is at Γ, so the holes' masses may differ from these."]}, "run_times": {"this_property": ["r²SCAN+rVV10 single point with band energies, 2 runs (6 atoms, 36 k-points): 7 s (bands at 30 k-points) and 12 s (bands at 51 k-points) on 4 vCPUs (AMD EPYC).", "r²SCAN+rVV10 single point with band energies, 4 runs (6 atoms, 36 k-points): from 6 s (bands at 131 k-points) to 19 s (bands at 320 k-points) on 16 vCPUs, summing to 46 s.", "BoltzTraP2, band interpolation and Boltzmann transport (6 atoms, 6 bands, 322 irreducible k-points): 8 s on 4 vCPUs (Intel Xeon).", "Together these used 14 vCPU-minutes."]}}